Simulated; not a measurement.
{"formula": "Rb2Au3Sn2", "space_group": "P2_1/c", "property": "orbital make-up of the electronic states", "method": {"name": "r²SCAN, with Löwdin's projections of the states", "program": "our DFT code", "known_error": "In our tests on 61 crystals, our DFT code and VASP agreed within 0.05 eV on a centre and 1 point on a share nine times in ten, but another choice of orbitals often changes a share by 10 to 60% of itself, and typically moves a centre by 0.1 eV, or by 0.3 for an early metal's d and 0.7 for a metal's p."}, "notes": ["Our DFT code projects the states on free atoms' orbitals, made orthogonal by Löwdin's method, and our own script averages over energy, so counts and shares are approximate.", "A shell's centre is the mean energy of the middle 80% of its filled states, over all its element's atoms, and its marks are the means around their 10% and 90% points. Its count includes its share of the bonds, so a formally empty shell has one too.", "Energies are from the Fermi level, and states are counted down to −12 eV, or −17 for Rb 4p, Sn 5s and Sn 5p. A shell may have gaps between its marks, so its centre is a mean and needn't be a level. Weight in a distant band can pull a mark far out, and the centre too.", "Densities of states are of both spins, and are converged to about 5%, except beside narrow peaks and in dips. Those at the Fermi level are averaged over about 0.1 eV, so beside a steep edge they take in its tail.", "The empty d shell of Rb isn't projected on, though those of Ca, Sr and Ba are. So the other atoms' figures take in part of that weight, and can read up to about a fifth higher than they would beside one of those three.", "The rest of the states lies in shells that aren't named, such as most elements' outer s, or in no orbital, as between the atoms. Most metals' empty p shells aren't projected on, so their neighbours' counts and shares take in part of that weight.", "These states are calculated without spin–orbit coupling, which would split Au 5d, Rb 4p and Sn 5p."], "values": {"filled_shells": {"Rb 4p": {"electrons_per_atom": 6.0, "centre_eV": -12.38, "lower_mark_eV": -12.5, "upper_mark_eV": -12.3}, "Au 5d": {"electrons_per_atom": 9.7, "centre_eV": -4.28, "lower_mark_eV": -5.2, "upper_mark_eV": -3.7}, "Sn 5s": {"electrons_per_atom": 1.6, "centre_eV": -7.46, "lower_mark_eV": -9.4, "upper_mark_eV": -2.4}, "Sn 5p": {"electrons_per_atom": 3.1, "centre_eV": -2.63, "lower_mark_eV": -5.8, "upper_mark_eV": -0.4}}, "states_at_the_fermi_level_per_eV_per_atom": 0.32, "mean_states_per_eV_per_atom_in_ranges_from_the_fermi_level": {"−1.5 to 0 eV": 0.31, "−0.3 to 0 eV": 0.35, "0 to 0.3 eV": 0.29, "0 to 1.5 eV": 0.31}, "shares_at_the_fermi_level_percent": {"Sn 5p": 66, "Au 5d": 9, "Sn 5s": 2, "the rest": 24}, "states_at_the_fermi_level_per_eV_per_atom_of_its_element": {"Au 5d": 0.065, "Sn 5s": 0.021, "Sn 5p": 0.75}}, "structure": {"cell": {"a": 7.424, "b": 7.634, "c": 9.097, "beta": 112.06}, "sites": [["Rb", "4e", 0.1943, 0.1034, 0.4], ["Au", "2a", 0, 0, 0], ["Au", "4e", 0.44, 0.667, 0.2819], ["Sn", "4e", 0.3511, 0.613, 0.5413]], "relaxed_in": "r²SCAN", "starting_structure": "a calculated one from the Alexandria database"}, "ground_state": {"method": "r²SCAN", "program": "our DFT code", "energy_above_hull_meV_per_atom": 33, "magnetic_order": "none"}, "notes_on_the_results": {"notes": ["Within 1.5 eV of the Fermi level the density of states, per eV and atom and averaged over about 0.1 eV, is highest (0.52) at +1.20 eV. Within 1.5 eV of the Fermi level it is lowest (0.056) at −1.25 eV."]}, "run_times": {"this_property": ["Our DFT code, r²SCAN single point with density of states (14 atoms, 5×5×5 k-mesh, 720-point k-mesh for the density of states): 88 s on 16 vCPUs (Intel Xeon)."]}}